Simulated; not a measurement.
{"formula": "NaBa3Gd3Si6O20", "space_group": "Ama2", "property": "magnetic ground state among collinear orders", "method": {"name": "r²SCAN", "program": "dft", "known_error": "On compounds whose moments are Gd's in our tests, it told rightly whether a magnet has a net moment or is an antiferromagnet in 74 of 88, and gave a net moment to 14 of the 68 antiferromagnets. Its competing phases and elements may have used any of our builds. Put on one zero, their energies agreed within 0.13 meV per atom in nine of ten, but about one magnetic run in fifty ended in another state."}, "notes": ["The moments are spins alone, and a site's is that within a sphere whose radius is about 0.4 of its atom's shortest bond.", "A label such as Gd1 counts that element's sites, in the structure's order.", "The gap in r²SCAN is typically 20 to 30% too narrow, by our tests."], "caution": "Some of these results are doubtful; see the notes after them.", "structure": {"cell": {"a": 14.76, "b": 23.902, "c": 5.546}, "sites": [["Na", "4b", 0.25, 0.1116, 0], ["Ba", "4b", 0.25, 0.4185, 0.0719], ["Ba", "8c", 0.1135, 0.2565, 0.0719], ["Gd", "4a", 0, 0, 0.6474], ["Gd", "8c", 0.0311, 0.3899, 0.6462], ["Si", "4b", 0.25, 0.189, 0.5502], ["Si", "4b", 0.25, 0.3198, 0.6028], ["Si", "8c", 0.057, 0.1506, 0.6069], ["Si", "8c", 0.1397, 0.4999, 0.5828], ["O", "4b", 0.25, 0.0137, 0.0848], ["O", "4b", 0.25, 0.1894, 0.2647], ["O", "4b", 0.25, 0.2513, 0.6787], ["O", "4b", 0.25, 0.3229, 0.3136], ["O", "8c", 0.001, 0.1718, 0.8401], ["O", "8c", 0.0319, 0.1889, 0.3744], ["O", "8c", 0.0336, 0.0882, 0.517], ["O", "8c", 0.0858, 0.0549, -0.0032], ["O", "8c", 0.1085, 0.4738, 0.8393], ["O", "8c", 0.1163, 0.4516, 0.3823], ["O", "8c", 0.162, 0.3452, 0.7413], ["O", "8c", 0.165, 0.157, 0.6803]], "relaxed_in": "r²SCAN", "starting_structure": "a calculated one from the Materials Project"}, "values": {"magnetic_order": "antiferromagnetic", "kind_of_order_is_decided_in_this_method": false, "net_moment_μB_per_formula_unit": 0.0, "site_moments_μB": {"Gd1": [6.86, -6.86], "Gd2": [6.86, -6.86]}, "list_of_orders": [{"order": "spins opposed in all of the Gd1–Gd2 pairs at 3.85 Å, all of the Gd2–Gd2 pairs at 6.46 Å, all at 7.30 Å and all of the Gd1–Gd1 pairs at 7.38 Å", "energy_meV_per_magnetic_atom": -0.5}, {"order": "the ground state's order (spins opposed in all of the Gd1–Gd2 pairs at 3.85 Å, all of the Gd2–Gd2 pairs at 6.46 Å, none at 7.30 Å and all of the Gd1–Gd1 pairs at 7.38 Å)", "energy_meV_per_magnetic_atom": -0.5}, {"order": "spins opposed in all of the Gd1–Gd2 pairs at 3.85 Å, none of the Gd2–Gd2 pairs at 6.46 Å, all at 7.30 Å and none of the Gd1–Gd1 pairs at 7.38 Å", "energy_meV_per_magnetic_atom": -0.5}, {"order": "parallel spins", "energy_meV_per_magnetic_atom": 0}]}, "ground_state": {"method": "r²SCAN", "program": "dft", "energy_above_hull_meV_per_atom": 0}, "notes_on_the_results": {"notes": ["By their coarse meshes of k-points, the list's energies can be several meV off.", "The lowest orders that were compared lie within 1 meV per magnetic atom of each other, so in this method the crystal would order only below about 10 K, if at all, unless other pairs of spins couple more strongly.", "The magnetic order is undecided, since the lowest states are too close to rank with confidence. One of them has a net moment of 7.0 μB per formula unit, and the values are for another. Spins are opposed in all of the Gd1–Gd2 pairs at 3.85 Å and in none of the Gd2–Gd2 pairs at 5.34 Å.", "This is the lowest state found from 24 collinear starts. The list's distances and energies, per Gd, are from rougher runs with fewer k-points, on the structure relaxed from parallel spins. With the full k-points, and relaxed only where that promised a gain, this state lies 0.5 meV per Gd below parallel spins. Relaxing this order promised next to no gain, so its structure is the one to which the parallel start relaxed. In the rougher runs, an opposed order at −0.5 meV per Gd has a gap in r²SCAN that is 0.06 eV wider than parallel spins'. The list leaves out further states, from −0.5 up."]}}